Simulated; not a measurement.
{"formula": "HoHSe", "space_group": "P-6m2", "property": "Raman spectrum", "method": {"name": "harmonic modes at Γ, from force constants, Born charges and Raman tensors by perturbation theory in r²SCAN, with Placzek's formula for a powder's areas at 532 nm and 300 K, off resonance", "program": "Our DFT code for the Raman tensors, 0.2.0 for the vibrations, the Born charges and the permittivity for the crystal's structure, with our own scripts for the modes, their symmetries and their areas", "known_error": "In our tests on 40 insulators, half of 110 measured Raman lines were met within 1.4%, and nine in ten within 7%; the line of largest area was the one that is measured strongest in 8 of 10 crystals (whose spectra we took from memory), and no efficiency was set against a measured one."}, "notes": ["Strongest means of largest area. Widths aren't calculated, and a narrow line may stand taller.", "Only a few kinds of bond are examined in naming a mode's motion, so it may also stretch others.", "Our tests of these vibrations against measurement had no crystal with a partly filled 4f shell in the core.", "Stability away from Γ wasn't calculated.", "The remaining notes are on the crystal's structure and ground state.", "Ho is calculated as trivalent, with its 4f electrons held in the core, so their moment and levels are left out. Its PAW file is pslibrary's, regenerated with an added f projector that was set by agreement with VASP.", "The gap in r²SCAN is usually too narrow, but the 4f levels that are left out, above all Pr's and Tb's, can really lie inside a wide gap, and make the real one narrower still."], "caution": "Some of these results are doubtful; see the notes after them.", "structure": {"cell": {"a": 3.803, "c": 3.885}, "sites": [["Ho", "1a", 0, 0, 0], ["H", "1c", "1/3", "2/3", 0], ["Se", "1f", "2/3", "1/3", 0.5]], "relaxed_in": "r²SCAN", "starting_structure": "a calculated one from the Materials Project"}, "values": {"lines_allowed_by_symmetry": 2, "strongest_line_cm-1": 166, "strongest_line_percent_of_area": 96, "strongest_line_efficiency_1e-9_per_cm_per_sr": null, "total_efficiency_1e-9_per_cm_per_sr": null, "lines": [{"frequency_cm-1": 166, "symmetry": "E′", "area_percent_of_strongest": 100, "kinetic_energy_and_motion": "Se 68%, Ho 32%"}, {"frequency_cm-1": 1105, "symmetry": "E′", "area_percent_of_strongest": 5, "kinetic_energy_and_motion": "H 100%; stretches Ho–H"}], "optical_modes_by_where_symmetry_allows_them": {"infrared": "2A2″", "Raman and infrared": "2E′"}, "mean_electronic_permittivity": 7.87}, "ground_state": {"method": "r²SCAN", "program": "our DFT code", "energy_above_hull_meV_per_atom": 0, "magnetic_order_without_4f_moments": "none"}, "notes_on_the_results": {"notes": ["With a least direct gap of only 2.38 eV in r²SCAN, the Raman strengths are rough, and in our test a gap of 1.2 eV gave ZnO the wrong strongest line. They grow fast as a gap narrows, so any error in the gap shows in them, and a laser of 2.33 eV that is near the real gap, or above it, gives other strengths, by resonance.", "Polar modes are given at their transverse frequencies, with only the Raman area that is scattered within about 15 cm⁻¹ of those. Their longitudinal and oblique waves scatter at other frequencies, up to 1219 cm⁻¹, and are left out of the lines, the total and the shares.", "The structure was relaxed with older ones. The vibrations, the Born charges and the permittivity have the older ones too. That build's file for Ho also holds the 4f electrons in the core, which may make the lines too weak, so their efficiencies have no value. It would give slightly different vibrations and structure, which could change the weaker lines' areas, but all the values are for the printed structure.", "The remaining notes are on the crystal's structure and ground state.", "Learned potentials relaxed some other structures of this formula and put them higher, and DFT didn't calculate them, so one may still be lower."]}, "run_times": {"this_property": ["Our DFT code, r²SCAN DFPT Γ-point phonons, permittivity and Born charges with their ground state (3 atoms, 7×7×7 k-mesh, 8×8×8 k-mesh for the field's response in a reduced basis, 2,352-point k-mesh for the sum of the electric susceptibility): 70 s on 4 vCPUs (AMD EPYC).", "Our DFT code, r²SCAN DFPT Raman tensors and χ⁽²⁾ with their ground state (3 atoms, 6×6×6 k-mesh, further k-points of its own for the field's response): 39 s on 16 vCPUs (Intel Xeon).", "Together these used 15 vCPU-minutes."]}}